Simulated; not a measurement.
{"formula": "Bi(SeO3)Cl", "space_group": "P2_12_12_1", "property": "electronic permittivity and Born charges", "method": {"name": "HSE06 perturbation theory, with the ions held, on the structure from r²SCAN", "program": "dft", "known_error": "In our tests of HSE06 on 19 crystals without moments, the electronic permittivity was typically 2% from the measured one, and at worst 35% too low."}, "notes": ["The indices and the reflectance, at normal incidence, hold well below the gap and above the vibrations, and the polarisability is by Clausius and Mossotti's relation. A single permittivity is a mean over directions, and the single index and the reflectance follow from the mean electronic permittivity. The principal indices are listed lowest first, and the birefringence is their spread.", "Tensors have x along a and y in the plane of a and b, and a Born tensor is that of the atom at its site's listed position, with a row for each direction of the field. An element's sites are numbered in the structure's order.", "The structure's stability wasn't tested in HSE06.", "The values leave out spin–orbit coupling.", "The remaining notes are on the crystal's structure and ground state.", "With spin–orbit coupling a gap in r²SCAN is usually too narrow, so it needn't be nearer the real one than the gap without."], "values": {"electronic_permittivity": 3.91, "refractive_index": 1.98, "principal_refractive_indices": [1.883, 1.979, 2.068], "birefringence": 0.185, "reflectance_below_the_gap": 0.108, "electronic_polarisability_Å3_per_formula_unit": 13.3, "electronic_permittivity_tensor": [[3.55, 0, 0], [0, 4.28, 0], [0, 0, 3.92]], "born_charges_e": [{"site": "Bi", "mean": 4.78, "tensor": [[3.96, -0.91, -0.09], [-0.71, 5.55, 0.3], [0.29, -0.28, 4.82]]}, {"site": "Se", "mean": 2.91, "tensor": [[2.32, -0.2, -1.03], [0.46, 3.02, 0.49], [-0.55, 0.7, 3.4]]}, {"site": "Cl", "mean": -1.52, "tensor": [[-1.29, 0, 0.29], [-0.14, -2.21, -0.36], [0.32, -0.12, -1.06]]}, {"site": "O1", "mean": -2.2, "tensor": [[-2.14, -0.2, -1.0], [-0.41, -2.48, -0.61], [-1.64, -0.2, -1.97]]}, {"site": "O2", "mean": -2.05, "tensor": [[-1.8, 0.01, 0.9], [0.44, -2.75, 0.28], [1.26, -0.2, -1.6]]}, {"site": "O3", "mean": -1.92, "tensor": [[-1.05, 0.34, 1.22], [-0.05, -1.13, -1.15], [0.13, -0.58, -3.58]]}]}, "structure": {"cell": {"a": 6.537, "b": 7.998, "c": 8.651}, "sites": [["Bi", "4a", 0.0347, 0.1947, 0.3274], ["Se", "4a", 0.1546, 0.0935, 0.9494], ["Cl", "4a", 0.2477, 0.5175, 0.8553], ["O", "4a", 0.1174, 0.8887, 0.3531], ["O", "4a", 0.1693, 0.8789, 0.9653], ["O", "4a", 0.2346, 0.1549, 0.1286]], "relaxed_in": "r²SCAN", "starting_structure": "a calculated one from the Materials Project"}, "ground_state": {"method": "r²SCAN", "program": "dft", "energy_above_hull_meV_per_atom": 0, "magnetic_order": "none"}, "notes_on_the_results": {"notes": ["The remaining notes are on the crystal's structure and ground state.", "Without spin–orbit coupling, a wide gap in r²SCAN of an oxide of Bi is typically within about 10% of the measured edge of absorption."]}, "run_times": {"this_property": ["HSE06 single point (24 atoms, 8 k-points): 23 s on 16 vCPUs (AMD EPYC).", "HSE06 DFPT permittivity and Born charges with their ground state (24 atoms, 8 k-points, further k-points of its own for the field's response): 2.3 min on 16 vCPUs (AMD EPYC).", "Together these used 43 vCPU-minutes."]}}